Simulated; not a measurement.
{"material": "amorphous SiO₂/largely crystalline HfO₂ with an oxide layer of Mo", "family": "dipole layers between amorphous silica and largely crystalline hafnia", "design": {"dopant": "Mo", "codopant": null, "share": 50}, "added_cations_1e14_per_cm2": {"Mo": 7.26}, "method": "Learned potentials made this structure. NEP89 quenched the two films, and PET-MAD relaxed them, and then, with every mass set to 25 u, melted the middle of the stack at 5000 K, held it at 3200 K for 4.5 ps, cooled it to 1400 K in 9 ps and then to 100 K, and relaxed it. r²SCAN at 500 eV (PAW, Γ point, dipole correction) then relaxed it for up to 12 steps, towards 0.12 eV/Å. Atoms tagged 0 stayed where the potentials put them, and those tagged 2 moved as one body. The undoped stacks' and crystalline oxides' values were calculated beforehand in the DFT code, with the same PAW files. A threshold shift is the vacuum step of a blank, which is the same stack with a layer of HfO₂, less this stack's.", "check_against_measurements": "This method missed its check: for six elements, differences between mean shifts were 0.32 V off, where 0.25 was allowed and predicting no change gives 0.44. That supports a large change's direction, and not its size. The other quantities are unchecked. No measured shift was compared for Mo.", "limits": "There is no silicon channel, gate metal or fixed charge, and the layer was put at the interface by hand. The potentials have no explicit long-range electrostatics. PET-MAD's energies favour large dipoles more than r²SCAN's do, so it probably exaggerates differences between layers. The slab's free faces can set its gap. The melt's height is fixed by an assumed volume for each oxide, which the added thickness mostly repeats.", "note": "This is one small glass. Its step scatters from glass to glass by 0.6 to 1.2 V, depending on the layer, so only the mean of many is a prediction. A state's shares are as the DFT code divides it among the atoms, and another division would give other shares.", "zero_of_the_shifts": "The blank only adds HfO₂ to HfO₂, which should shift nothing, yet its vacuum step lies 0.26 ± 0.05 V from that of the stack with no layer, for an unknown cause. So the zero of these shifts is unsure by about that much, and those from the blank were mostly more negative than the measured ones. This layer's mean shift is negative from the blank and positive from the stack with no layer, so the calculation doesn't show which way it moves a threshold.", "threshold_shift_of_all_cells_V": {"mean": -0.252, "standard_error": 0.083, "cells": 124, "mean_from_the_stack_with_no_layer": 0.008}, "r2SCAN": {"vacuum_step_hafnia_less_silica_eV": -1.655, "slab_gap_eV": 2.357, "highest_filled_state_shares": {"Si": 0.0, "O": 0.94, "Hf": 0.03, "Mo": 0.03}, "lowest_empty_state_shares": {"Si": 0.0, "O": 0.35, "Hf": 0.03, "Mo": 0.63}, "threshold_shift_V": 0.237, "largest_force_left_eV_per_angstrom": 0.084, "dopants": {"Mo": {"effective_coordination_number": 4.19, "oxygen_bond_angstrom": 1.811, "share_of_its_oxygens_on_Si": 0.06, "share_of_its_oxygens_on_Hf": 0.61}}, "Si_O_Si_bridges": 46, "oxygens_on_one_Si": 4, "O_O_bonds": 0}, "structure_from_the_learned_potentials": {"cell_angstrom": [10.5, 10.5, 31.0], "elements": "Si O O Si Si Si Si O O Si Si O Si O O O O O O Si O O Si O O O O Si O Si O Si O O O O O O Si O O O Si O Si O Si Si O Si O Si Si O O Si O O O O O O O Si O Si O O O O O O O O O Hf Hf Hf O O O Hf O Hf O Hf O Hf Hf Hf O O O Hf O O Hf Hf O O Hf Hf O O O Hf O O Hf O O Hf O O O O O Hf Hf O O Hf O O Hf O O Hf Hf O O O O O O O O O O O Hf O O O Mo O O O O O O O O O O O Mo O O O Mo O O O O O Mo O Mo Mo Mo Mo O O O O", "tags": "00011000001101010111011001100101111101110100111110001101111001001010101012121222221222212211211211212121112211121121212211221222211121121121112211111111111111111111111111111111", "positions_angstrom": [[0.76, 0.581, 6.09], [4.452, 4.374, 8.256], [8.65, 3.185, 6.979], [3.66, 3.465, 12.402], [10.098, 5.165, 10.473], [4.683, 7.5, 6.79], [5.706, 1.906, 6.183], [0.191, 9.733, 6.797], [2.17, 0.05, 5.438], [8.631, 1.666, 6.39], [6.227, 6.917, 10.8], [4.659, 6.876, 10.456], [9.533, 9.768, 7.939], [0.06, 4.801, 14.029], [4.379, 6.017, 6.177], [0.692, 4.365, 11.392], [1.183, 1.844, 7.015], [1.616, 0.397, 10.986], [8.917, 5.441, 11.525], [8.027, 1.516, 12.009], [5.341, 3.475, 5.918], [5.651, 10.045, 9.449], [7.705, 4.62, 12.17], [3.704, 10.429, 7.693], [3.813, 7.754, 8.145], [4.267, 10.125, 11.659], [0.113, 6.668, 10.125], [9.352, 4.511, 7.583], [2.787, 3.875, 6.279], [1.131, 5.047, 12.831], [4.206, 8.718, 5.799], [9.161, 4.698, 14.904], [10.198, 10.031, 9.385], [7.94, 4.494, 13.782], [0.586, 3.459, 20.269], [6.812, 0.558, 11.516], [7.197, 1.58, 5.64], [6.426, 8.425, 11.424], [3.258, 4.295, 9.383], [6.472, 5.616, 11.759], [8.646, 0.603, 7.633], [3.827, 3.961, 10.855], [1.56, 3.396, 7.227], [2.054, 3.38, 8.772], [3.353, 7.173, 9.579], [0.572, 0.064, 13.941], [0.951, 7.58, 11.192], [3.168, 0.782, 11.231], [2.3, 8.087, 10.407], [7.62, 7.162, 7.938], [9.89, 1.242, 5.397], [4.726, 0.668, 8.723], [5.79, 9.879, 11.073], [3.144, 1.936, 12.351], [8.622, 8.436, 7.935], [0.087, 10.352, 10.923], [7.142, 6.809, 9.453], [3.825, 1.387, 9.852], [5.098, 3.42, 13.206], [9.582, 4.357, 9.179], [0.354, 4.46, 6.948], [0.117, 8.891, 11.652], [4.675, 0.869, 5.463], [4.265, 4.461, 6.632], [9.461, 0.885, 11.544], [3.661, 10.243, 6.068], [2.59, 5.768, 9.39], [8.454, 5.859, 7.354], [1.267, 6.654, 12.504], [5.608, 1.663, 7.8], [7.738, 3.082, 11.548], [6.298, 7.531, 7.051], [9.946, 1.476, 21.925], [6.632, 1.496, 25.601], [6.903, 9.094, 18.943], [5.194, 1.495, 24.075], [8.585, 3.072, 17.872], [10.45, 4.991, 24.071], [6.306, 10.244, 23.788], [9.077, 4.989, 25.539], [3.78, 6.751, 23.596], [10.444, 1.495, 24.072], [9.24, 8.124, 17.346], [5.192, 8.496, 24.081], [3.778, 10.248, 23.593], [7.779, 10.244, 25.173], [9.038, 3.235, 23.588], [3.595, 6.692, 21.445], [7.782, 6.743, 25.173], [7.783, 3.24, 25.171], [9.574, 9.643, 19.659], [2.312, 2.001, 21.274], [3.821, 8.5, 25.553], [8.877, 6.711, 21.48], [1.843, 5.471, 18.304], [9.032, 6.745, 23.588], [3.334, 0.101, 21.354], [9.333, 3.376, 21.487], [1.38, 8.496, 25.6], [1.38, 0.03, 20.415], [2.529, 6.745, 25.177], [5.868, 1.207, 19.588], [6.315, 3.243, 23.78], [8.016, 3.158, 20.026], [8.859, 6.059, 15.774], [3.876, 3.276, 21.464], [1.066, 3.243, 23.78], [6.638, 4.991, 25.601], [8.509, 9.964, 17.905], [2.707, 8.661, 21.4], [7.309, 9.512, 16.204], [2.531, 3.243, 25.174], [9.831, 4.701, 18.492], [1.643, 6.723, 20.765], [1.058, 6.745, 23.787], [7.626, 8.437, 21.53], [1.056, 10.246, 23.786], [8.855, 10.271, 21.465], [2.527, 10.246, 25.177], [9.073, 8.495, 25.543], [5.294, 3.16, 19.976], [8.637, 6.32, 18.011], [3.822, 1.496, 25.549], [3.788, 3.242, 23.592], [0.895, 8.551, 20.247], [6.307, 6.746, 23.789], [1.386, 4.992, 25.6], [10.443, 8.496, 24.073], [5.198, 4.992, 24.076], [5.253, 0.903, 14.586], [2.741, 4.776, 20.738], [10.194, 8.455, 21.944], [9.029, 10.246, 23.586], [5.005, 5.046, 21.902], [10.07, 6.808, 19.705], [6.633, 8.494, 25.603], [7.505, 6.617, 19.819], [5.157, 8.06, 22.003], [1.38, 1.498, 25.602], [4.842, 1.473, 21.953], [6.639, 4.678, 20.107], [7.318, 0.725, 20.91], [3.826, 4.994, 25.545], [9.072, 1.49, 25.546], [1.32, 1.662, 19.419], [7.817, 1.611, 13.632], [7.817, 4.957, 21.722], [2.584, 4.409, 13.172], [3.76, 10.034, 16.779], [2.065, 8.318, 18.544], [9.182, 3.501, 15.996], [3.741, 0.865, 19.5], [4.938, 6.918, 19.827], [10.142, 1.794, 18.796], [6.51, 7.535, 14.344], [2.44, 2.797, 18.478], [10.468, 9.58, 15.155], [7.554, 1.282, 18.186], [6.487, 2.961, 15.828], [7.277, 4.604, 18.149], [2.796, 8.532, 16.941], [10.295, 5.15, 21.926], [1.686, 0.566, 17.923], [5.098, 1.729, 17.635], [9.818, 0.166, 16.416], [3.814, 7.248, 16.619], [6.168, 2.283, 14.312], [1.43, 8.508, 15.697], [6.112, 8.255, 20.351], [0.992, 5.243, 19.715], [7.548, 7.82, 15.641], [3.386, 1.447, 17.342], [6.851, 6.981, 17.042], [5.15, 9.826, 20.406], [9.2, 8.544, 14.492], [3.051, 2.185, 15.865]]}, "structure_after_r2SCAN": {"cell_angstrom": [10.5, 10.5, 31.0], "elements": "Si O O Si Si Si Si O O Si Si O Si O O O O O O Si O O Si O O O O Si O Si O Si O O O O O O Si O O O Si O Si O Si Si O Si O Si Si O O Si O O O O O O O Si O Si O O O O O O O O O Hf Hf Hf O O O Hf O Hf O Hf O Hf Hf Hf O O O Hf O O Hf Hf O O Hf Hf O O O Hf O O Hf O O Hf O O O O O Hf Hf O O Hf O O Hf O O Hf Hf O O O O O O O O O O O Hf O O O Mo O O O O O O O O O O O Mo O O O Mo O O O O O Mo O Mo Mo Mo Mo O O O O", "tags": "00011000001101010111011001100101111101110100111110001101111001001010101012121222221222212211211211212121112211121121212211221222211121121121112211111111111111111111111111111111", "positions_angstrom": [[0.76, 0.581, 6.09], [4.452, 4.374, 8.256], [8.65, 3.185, 6.979], [3.702, 3.495, 12.39], [10.121, 5.203, 10.435], [4.683, 7.5, 6.79], [5.706, 1.906, 6.183], [0.191, 9.733, 6.797], [2.17, 0.05, 5.438], [8.631, 1.666, 6.39], [6.22, 6.949, 10.78], [4.647, 6.918, 10.47], [9.533, 9.768, 7.939], [0.082, 4.869, 13.917], [4.379, 6.017, 6.177], [0.741, 4.417, 11.327], [1.183, 1.844, 7.015], [1.624, 0.46, 10.986], [8.938, 5.456, 11.49], [8.012, 1.549, 11.881], [5.341, 3.475, 5.918], [5.638, 10.029, 9.43], [7.702, 4.631, 12.067], [3.704, 10.429, 7.693], [3.813, 7.754, 8.145], [4.263, 10.131, 11.656], [0.102, 6.718, 10.091], [9.352, 4.511, 7.583], [2.787, 3.875, 6.279], [1.187, 5.1, 12.758], [4.206, 8.718, 5.799], [9.184, 4.747, 14.755], [10.249, 10.014, 9.356], [7.938, 4.44, 13.675], [0.397, 3.502, 19.964], [6.773, 0.6, 11.467], [7.197, 1.58, 5.64], [6.447, 8.454, 11.392], [3.26, 4.297, 9.378], [6.471, 5.627, 11.704], [8.646, 0.603, 7.633], [3.863, 3.962, 10.838], [1.56, 3.396, 7.227], [2.054, 3.38, 8.772], [3.35, 7.186, 9.574], [0.265, 0.426, 13.655], [0.957, 7.631, 11.145], [3.185, 0.809, 11.232], [2.295, 8.136, 10.355], [7.62, 7.162, 7.938], [9.89, 1.242, 5.397], [4.726, 0.668, 8.723], [5.779, 9.888, 11.05], [3.203, 1.959, 12.362], [8.622, 8.436, 7.935], [0.105, 10.394, 10.882], [7.134, 6.811, 9.443], [3.843, 1.404, 9.853], [5.151, 3.493, 13.195], [9.582, 4.357, 9.179], [0.354, 4.46, 6.948], [0.14, 8.943, 11.641], [4.675, 0.869, 5.463], [4.265, 4.461, 6.632], [9.427, 0.931, 11.387], [3.661, 10.243, 6.068], [2.595, 5.773, 9.407], [8.454, 5.859, 7.354], [1.316, 6.704, 12.441], [5.608, 1.663, 7.8], [7.703, 3.106, 11.427], [6.298, 7.531, 7.051], [9.786, 1.564, 21.571], [6.44, 1.567, 25.243], [6.667, 9.159, 18.584], [5.002, 1.566, 23.717], [8.257, 3.13, 17.545], [10.258, 5.061, 23.713], [6.115, 10.315, 23.43], [8.885, 5.06, 25.181], [3.589, 6.821, 23.238], [10.252, 1.566, 23.714], [9.029, 8.219, 17.015], [5.0, 8.567, 23.723], [3.587, 10.319, 23.235], [7.588, 10.314, 24.815], [8.847, 3.306, 23.23], [3.407, 6.762, 21.07], [7.59, 6.814, 24.816], [7.591, 3.311, 24.813], [9.376, 9.698, 19.311], [2.157, 2.027, 20.898], [3.629, 8.571, 25.195], [8.695, 6.794, 21.138], [1.59, 5.535, 17.971], [8.841, 6.816, 23.231], [3.183, 0.176, 20.971], [9.094, 3.431, 21.1], [1.188, 8.566, 25.242], [1.179, 0.096, 20.065], [2.338, 6.816, 24.82], [5.719, 1.343, 19.351], [6.124, 3.314, 23.422], [7.707, 3.223, 19.687], [8.798, 6.131, 15.541], [3.64, 3.364, 21.117], [0.874, 3.314, 23.422], [6.446, 5.062, 25.243], [8.272, 10.029, 17.598], [2.561, 8.731, 20.958], [7.096, 9.59, 15.854], [2.34, 3.314, 24.816], [9.579, 4.77, 18.325], [1.429, 6.794, 20.428], [0.867, 6.816, 23.429], [7.458, 8.537, 21.204], [0.865, 10.317, 23.429], [8.706, 10.352, 21.131], [2.336, 10.317, 24.819], [8.881, 8.566, 25.186], [5.056, 3.282, 19.667], [8.461, 6.401, 17.706], [3.631, 1.566, 25.192], [3.596, 3.312, 23.234], [0.714, 8.611, 19.868], [6.116, 6.817, 23.432], [1.194, 5.063, 25.242], [10.252, 8.566, 23.715], [5.007, 5.063, 23.718], [5.329, 1.061, 14.55], [2.532, 4.859, 20.392], [10.03, 8.524, 21.59], [8.837, 10.316, 23.228], [4.811, 5.128, 21.557], [9.886, 6.915, 19.354], [6.441, 8.565, 25.245], [7.315, 6.736, 19.515], [4.982, 8.077, 21.66], [1.188, 1.569, 25.244], [4.673, 1.575, 21.587], [6.376, 4.82, 19.793], [7.189, 0.854, 20.662], [3.634, 5.065, 25.187], [8.881, 1.561, 25.188], [1.037, 1.71, 19.08], [7.852, 1.642, 13.518], [7.612, 5.045, 21.368], [2.63, 4.46, 13.134], [3.642, 10.272, 16.531], [1.841, 8.463, 18.126], [9.264, 3.584, 15.861], [3.678, 0.837, 19.115], [4.765, 6.968, 19.484], [9.844, 1.852, 18.521], [6.468, 7.53, 14.005], [2.279, 2.893, 18.288], [10.264, 9.848, 14.841], [7.295, 1.312, 17.907], [6.74, 2.994, 15.805], [7.068, 4.749, 17.842], [2.648, 8.789, 16.575], [10.081, 5.207, 21.55], [1.468, 0.736, 17.591], [4.909, 2.108, 17.377], [9.551, 0.339, 16.136], [3.651, 7.506, 16.202], [6.288, 2.395, 14.258], [1.315, 8.878, 15.299], [5.95, 8.329, 20.036], [0.758, 5.299, 19.391], [7.428, 7.906, 15.334], [3.245, 1.685, 17.097], [6.69, 7.044, 16.696], [5.098, 9.939, 20.219], [9.058, 8.734, 14.201], [2.848, 2.346, 15.599]]}, "run_times": ["melt and quench of 2 cells with the learned potential PET-MAD, 64 runs (176 atoms): 2,245 to 7,920 s each on 4 vCPUs (AMD EPYC, Intel Xeon).", "r²SCAN relaxation, 128 runs (176 atoms): 134 to 1,519 s each on 16 vCPUs (AMD EPYC, Intel Xeon).", "HSE06 single point, 4 runs (176 atoms): 613 to 1,022 s each on 16 vCPUs (AMD EPYC, Intel Xeon)."]}